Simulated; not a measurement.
{"formula": "C10H12O4", "space_group": "P-1", "property": "effective masses", "method": {"name": "r²SCAN+rVV10 without spin–orbit coupling or phonons, as the bare bands' conductivity masses, averaged over each edge's carriers at 300 K", "program": "The DFT code and BoltzTraP2 26.3.1", "known_error": "We have no test on crystals of molecules, whose masses depend strongly on the functional, and whose real carriers often hop as small polarons."}, "notes": ["A carrier's mass is the harmonic mean over directions.", "The distance to the next band is the least at one k-point, among the states within 0.1 eV of the edge.", "Coordinates of k are in the reciprocal axes of the conventional cell."], "caution": "The crystal's structure or ground state is in some doubt; see the notes after the results.", "structure": {"cell": {"a": 5.848, "b": 7.281, "c": 11.222, "alpha": 93.4, "beta": 91.65, "gamma": 105.1}, "sites": [["C", "2i", -0.0096, 0.1903, 0.4379], ["C", "2i", 0.0518, 0.757, 0.9811], ["C", "2i", 0.081, 0.7447, 0.4468], ["C", "2i", 0.1466, 0.7009, 0.8696], ["C", "2i", 0.2168, 0.2508, 0.4059], ["C", "2i", 0.2901, 0.2858, 0.9071], ["C", "2i", 0.3038, 0.1961, 0.2955], ["C", "2i", 0.3733, 0.7789, 0.8426], ["C", "2i", 0.4012, 0.7492, 0.3246], ["C", "2i", 0.4687, 0.7282, 0.7335], ["H", "2i", 0.0285, 0.5938, 0.809], ["H", "2i", 0.1452, 0.9052, 0.6208], ["H", "2i", 0.1956, 0.3103, 0.827], ["H", "2i", 0.1839, 0.092, 0.2333], ["H", "2i", 0.2914, 0.1363, 0.9064], ["H", "2i", 0.3427, 0.3491, 0.4685], ["H", "2i", 0.3309, 0.813, 0.2512], ["H", "2i", 0.348, 0.5945, 0.3085], ["H", "2i", 0.3507, 0.6225, 0.6715], ["H", "2i", 0.4702, 0.3775, 0.9144], ["H", "2i", 0.4067, 0.201, 0.6659], ["H", "2i", 0.4892, 0.8853, 0.9048], ["O", "2i", 0.0529, 0.3519, 0.6321], ["O", "2i", 0.1616, 0.8726, 0.0593], ["O", "2i", 0.178, 0.3358, 0.0123], ["O", "2i", 0.3162, 0.8047, 0.4365]], "relaxed_in": "r²SCAN+rVV10", "starting_structure": "a measured one from the Crystallography Open Database"}, "values": {"electron_mass_mₑ": 1.7, "electron_masses_by_direction_mₑ": {"at 23° from the normal to the bc plane": 0.72, "at 6° from [1−11]": 3.0, "at 26° from the normal to the ac plane": 21}, "electron_density_of_states_mass_mₑ": 2.9, "effective_density_of_conduction_states_at_300_K_per_cm3": 1.3e+20, "conduction_bottom_at": "zone-boundary point k = (0.5, −0.5, 0)", "distance_to_the_next_conduction_band_eV": 0.1, "hole_mass_mₑ": 2.0, "hole_masses_by_direction_mₑ": {"at 25° from [10−1]": 0.88, "at 10° from b": 3.5, "at 17° from [111]": 10}, "hole_density_of_states_mass_mₑ": 2.7, "effective_density_of_valence_states_at_300_K_per_cm3": 1.1e+20, "valence_top_at": "zone-boundary point k = (0.5, −0.5, 0)", "distance_to_the_next_valence_band_eV": 0.26}, "ground_state": {"method": "r²SCAN+rVV10", "program": "dft", "energy_above_hull_meV_per_atom": 228, "magnetic_order": "none"}, "notes_on_the_results": {"notes": ["The remaining notes are on the crystal's structure and ground state.", "Its volume ends 8% smaller than in the measured structure from which it began. The calculation leaves out thermal and zero-point expansion.", "Another structure of this formula, in space group P2_1/c, made of separate C₅H₆O₂ molecules, lies 18 meV per atom below the crystal.", "In our tests on crystals of molecules, so narrow a gap in r²SCAN+rVV10 was typically 25 to 40% narrower than HSE06's, which may itself be too narrow."]}, "run_times": {"this_property": ["r²SCAN+rVV10 single point with band energies, 5 runs (52 atoms, 24 k-points): from 14 s (bands at 61 k-points) to 40 s (bands at 320 k-points) on 16 vCPUs (AMD EPYC), summing to 2.4 min.", "BoltzTraP2, band interpolation and Boltzmann transport (52 atoms, 4 bands, 588 irreducible k-points): 5 s on 4 vCPUs (AMD EPYC).", "Together these used 38 vCPU-minutes."]}}